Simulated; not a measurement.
{"formula": "C4H8BrNO2", "space_group": "P2_12_12_1", "property": "electric field gradients and quadrupole couplings", "method": {"name": "r²SCAN+rVV10", "program": "dft", "known_error": "In our tests on 74 crystals, 83 quadrupole couplings of various elements lay typically 10% from the measured ones, and within 25% four times in five, though small ones can be far off."}, "notes": ["The gradients are for atoms at rest. Vzz is the tensor's principal value of largest size. A coupling is the size of eQVzz/h, for the isotope's tabulated quadrupole moment Q (Stone, IAEA, INDC(NDS)-0833, 2021). A site's number counts its element's sites in the structure's order.", "Our tests had no ²H, and no ¹⁴N in a molecule. Where water or a CH₃, NH₃ or NH₄ group turns, a measured coupling is an average, and can be far smaller.", "The remaining notes are on the crystal's structure and ground state.", "In a crystal of molecules, the gap in r²SCAN+rVV10 was typically 35 to 45% narrower than by G₀W₀ in our tests."], "caution": "Some of these results are doubtful; see the notes after them.", "values": {"sites": {"C1": {"Vzz_1e21_V_per_m2": 5.3, "asymmetry": 0.21}, "C2": {"Vzz_1e21_V_per_m2": 3.49, "asymmetry": 0.34}, "C3": {"Vzz_1e21_V_per_m2": 1.34, "asymmetry": 0.96}, "C4": {"Vzz_1e21_V_per_m2": 3.53, "asymmetry": 0.97}, "H1": {"Vzz_1e21_V_per_m2": 2.59, "asymmetry": 0.08, "isotope": "2H", "quadrupole_coupling_size_MHz": 0.179, "highest_NQR_line_MHz": 0.138}, "H2": {"Vzz_1e21_V_per_m2": 2.67, "asymmetry": 0.04, "isotope": "2H", "quadrupole_coupling_size_MHz": 0.185, "highest_NQR_line_MHz": 0.14}, "H3": {"Vzz_1e21_V_per_m2": 2.73, "asymmetry": 0.07, "isotope": "2H", "quadrupole_coupling_size_MHz": 0.189, "highest_NQR_line_MHz": 0.145}, "H4": {"Vzz_1e21_V_per_m2": 2.7, "asymmetry": 0.04, "isotope": "2H", "quadrupole_coupling_size_MHz": 0.186, "highest_NQR_line_MHz": 0.142}, "H5": {"Vzz_1e21_V_per_m2": 2.49, "asymmetry": 0.03, "isotope": "2H", "quadrupole_coupling_size_MHz": 0.172, "highest_NQR_line_MHz": 0.13}, "H6": {"Vzz_1e21_V_per_m2": 2.65, "asymmetry": 0.07, "isotope": "2H", "quadrupole_coupling_size_MHz": 0.183, "highest_NQR_line_MHz": 0.141}, "H7": {"Vzz_1e21_V_per_m2": 2.73, "asymmetry": 0.03, "isotope": "2H", "quadrupole_coupling_size_MHz": 0.189, "highest_NQR_line_MHz": 0.143}, "H8": {"Vzz_1e21_V_per_m2": 2.79, "asymmetry": 0.01, "isotope": "2H", "quadrupole_coupling_size_MHz": 0.193, "highest_NQR_line_MHz": 0.145}, "O1": {"Vzz_1e21_V_per_m2": 14.3, "asymmetry": 0.46, "isotope": "17O", "quadrupole_coupling_size_MHz": 8.84, "highest_NQR_line_MHz": 2.55}, "O2": {"Vzz_1e21_V_per_m2": -14.0, "asymmetry": 0.06, "isotope": "17O", "quadrupole_coupling_size_MHz": 8.68, "highest_NQR_line_MHz": 2.6}, "N": {"Vzz_1e21_V_per_m2": 2.33, "asymmetry": 0.15, "isotope": "14N", "quadrupole_coupling_size_MHz": 1.15, "highest_NQR_line_MHz": 0.905}, "Br": {"Vzz_1e21_V_per_m2": -5.45, "asymmetry": 0.81, "Vzz_axis": "at 80° to the line to its nearest atom, an H", "isotope": "79Br", "quadrupole_coupling_size_MHz": 40.7, "highest_NQR_line_MHz": 22.5}}}, "structure": {"cell": {"a": 6.098, "b": 9.309, "c": 10.942}, "sites": [["C", "4a", 0.0913, 0.1541, 0.3819], ["C", "4a", 0.142, 0.8703, 0.7285], ["C", "4a", 0.1841, 0.2339, 0.2721], ["C", "4a", 0.2345, 0.016, 0.7637], ["H", "4a", -0.0127, 0.8558, 0.7773], ["H", "4a", 0.046, 0.4165, 0.9282], ["H", "4a", 0.0825, 0.6723, 0.1028], ["H", "4a", 0.0572, 0.2466, 0.2026], ["H", "4a", 0.0802, 0.7566, 0.5682], ["H", "4a", 0.1839, 0.1735, 0.4657], ["H", "4a", 0.2284, 0.9055, 0.5479], ["H", "4a", 0.2487, 0.3389, 0.2963], ["O", "4a", 0.1164, 0.0012, 0.3518], ["O", "4a", 0.1852, 0.1313, 0.7215], ["N", "4a", 0.0971, 0.8633, 0.596], ["Br", "4a", 0.0984, 0.5328, 0.4885]], "relaxed_in": "r²SCAN+rVV10", "starting_structure": "a measured one from the Crystallography Open Database"}, "ground_state": {"method": "r²SCAN+rVV10", "program": "dft", "energy_above_hull_meV_per_atom": 165, "magnetic_order": "none"}, "notes_on_the_results": {"notes": ["By Löwdin's projections, Br's p orbital along the axis of Vzz holds 1.94 electrons, and the two across it 1.87 each on average. These counts move charge from anions to cations, so they compare only between sites with like neighbours, and to about 0.03 electron. In our tests an imbalance of under 0.2 electron followed the gradient poorly.", "Where the asymmetry is near 1, Vzz's sign and axis say little."]}, "run_times": {"this_property": ["r²SCAN+rVV10 single point with electric field gradients (64 atoms, 72 k-points): 27 s on 16 vCPUs (AMD EPYC).", "r²SCAN+rVV10 single point (64 atoms, 72 k-points): 33 s on 16 vCPUs (AMD EPYC).", "Together these used 16 vCPU-minutes."]}}